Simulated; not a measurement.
{"formula": "MoNi2Pd6", "space_group": "C2/m", "property": "altermagnetism and spin splitting", "method": {"name": "r²SCAN", "program": "dft", "known_error": "Its classing of a given order agreed with a second analysis for all 137 antiferromagnets in our tests, so it is as sure as the calculated order and structure."}, "notes": ["The remaining notes are on the crystal's structure and ground state.", "r²SCAN can give a metal moments that are too large, or that the real one lacks, and can choose the wrong order."], "caution": "The crystal's structure or ground state is in some doubt; see the notes after the results.", "structure": {"cell": {"a": 11.745, "b": 2.725, "c": 8.129, "beta": 103.88}, "sites": [["Mo", "2a", 0, 0, 0], ["Ni", "4i", 0.3381, 0, 0.7869], ["Pd", "4i", 0.0072, 0, 0.3265], ["Pd", "4i", 0.3283, 0, 0.4364], ["Pd", "4i", 0.3337, 0, 0.1091]], "relaxed_in": "r²SCAN", "starting_structure": "a calculated one from the Alexandria database"}, "values": {"is_altermagnet": false, "largest_spin_moment_within_a_sphere_μB": 0.54}, "ground_state": {"method": "r²SCAN", "program": "dft", "energy_above_hull_meV_per_atom": 81, "magnetic_order": "antiferromagnetic", "kind_of_order_is_decided_in_this_method": false}, "notes_on_the_results": {"notes": ["In the calculated order, spins are parallel out to 2.72 Å, and opposed in all of the Ni–Ni pairs at 4.49 Å and in all at 4.65 Å. The real crystal's pattern can be another.", "It isn't an altermagnet, since a translation takes one spin's atoms to the other's, which makes the two spins' bands the same at every k-point. None of the orders that were searched is one.", "The remaining notes are on the crystal's structure and ground state.", "The magnetic order is undecided, since the lowest states are too close to rank with confidence."]}}